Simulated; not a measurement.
{"formula": "KTl3Mo2O8", "space_group": "P-3m1", "property": "effective masses", "method": {"name": "r²SCAN without spin–orbit coupling or phonons, as the bare bands' conductivity masses, averaged over each edge's carriers at 300 K", "program": "The DFT code and BoltzTraP2 26.3.1", "known_error": "Without spin–orbit coupling, masses in compounds of Tl, Pb, Bi, Po or At can be far off, and in our tests on two lead chalcogenides were about four times the measured ones or more."}, "notes": ["A carrier's mass is the harmonic mean over directions.", "The distance to the next band is the least at one k-point, among the states within 0.1 eV of the edge.", "Spin–orbit coupling on its heavy atoms can change the masses markedly.", "The remaining notes are on the crystal's structure and ground state.", "In a wide-gap oxide of Ti, V, Nb, Ta, Mo or W, the gap in r²SCAN is typically 0 to 15% below the measured edge of absorption, by our tests.", "With spin–orbit coupling a gap in r²SCAN is usually too narrow, so it needn't be nearer the real one than the gap without."], "structure": {"cell": {"a": 6.189, "c": 8.133}, "sites": [["K", "1a", 0, 0, 0], ["Tl", "1b", 0, 0, 0.5], ["Tl", "2d", "1/3", "2/3", 0.1783], ["Mo", "2d", "1/3", "2/3", 0.6923], ["O", "2d", "1/3", "2/3", 0.4741], ["O", "6i", 0.1785, 0.8215, 0.7672]], "relaxed_in": "r²SCAN", "starting_structure": "a calculated one from the Alexandria database"}, "values": {"electron_mass_mₑ": 1.7, "electron_masses_by_direction_mₑ": {"in the ab plane": 1.6, "along c": 1.8}, "electron_density_of_states_mass_mₑ": 2.5, "effective_density_of_conduction_states_at_300_K_per_cm3": 9.9e+19, "conduction_bottom_at": "A", "distance_to_the_next_conduction_band_eV": 0.0, "hole_mass_mₑ": 1.0, "hole_masses_by_direction_mₑ": {"in the ab plane": 1.4, "along c": 0.66}, "hole_density_of_states_mass_mₑ": 1.0, "effective_density_of_valence_states_at_300_K_per_cm3": 2.7e+19, "valence_top_at": "Γ", "distance_to_the_next_valence_band_eV": 0.93}, "ground_state": {"method": "r²SCAN", "program": "dft", "energy_above_hull_meV_per_atom": 0, "magnetic_order": "none"}, "notes_on_the_results": {"notes": ["Two bands meet at the conduction bottom, to within 5 meV."]}, "run_times": {"this_property": ["r²SCAN single point with band energies (14 atoms, 36 k-points, bands at 31 k-points): 10 s on 4 vCPUs (Intel Xeon).", "r²SCAN single point with band energies, 4 runs (14 atoms, 36 k-points): from 9 s (bands at 74 k-points) to 29 s (bands at 165 k-points) on 16 vCPUs (Intel Xeon), summing to 69 s.", "BoltzTraP2, band interpolation and Boltzmann transport (14 atoms, 5 bands, 238 irreducible k-points): 4 s on 4 vCPUs (AMD EPYC).", "Together these used 19 vCPU-minutes."]}}